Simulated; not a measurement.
{"formula": "Ag4HgGe2S7", "space_group": "Cc", "property": "core-level binding energy in X-ray photoemission", "of": {"line": "Ag 3d5/2"}, "method": {"name": "HSE06 without the valence electrons' spin–orbit coupling, with a core electron taken out of one atom in a supercell of 56 atoms, and the valence electrons relaxed (ΔSCF)", "program": "dft", "known_error": "In our tests without moments, this calculation in HSE06 put 15 measured lines of elements past Ti too low by 0.4 to 2.8 eV, so only differences between one element's crystals should be set against measurements."}, "notes": ["The hole leaves the supercell charged. The DFT code adds 0.26 eV for its periodic images, with the electrons' permittivity of 6.9 to 7.7 that it gives in r²SCAN.", "Counted from the valence band's top, an energy tells as much of that top as of the atom's charge, and a spectrum that is counted from the Fermi level would lie higher.", "The sites of Ag are numbered as the structure lists them, and a value without a site is the mean over its atoms.", "The energies are the calculation's own, with no measured line to set their scale. In the supercell, the DFT code's search for a lower state of the electrons was off. Satellites, vibrations and surfaces are left out.", "The remaining notes are on the crystal's structure and ground state.", "r²SCAN puts Cu's and Ag's filled d levels too high, so such a compound's gap is typically 0.6 to 1.1 eV too narrow, and can close."], "values": {"binding_energy_from_the_valence_band_top_eV": 364.8, "binding_energy_from_the_valence_band_top_by_site_eV": {"Ag1": 364.8, "Ag2": 364.7, "Ag3": 364.83, "Ag4": 364.87}, "counted_from": "the valence band's top"}, "structure": {"cell": {"a": 17.621, "b": 6.818, "c": 10.585, "beta": 92.79}, "sites": [["Ag", "4a", 0, 0.1067, 0], ["Ag", "4a", 0.0644, 0.2815, 0.3645], ["Ag", "4a", 0.2144, 0.3136, 0.0716], ["Ag", "4a", 0.2775, 0.1711, 0.4555], ["Hg", "4a", 0.4293, 0.1648, 0.186], ["Ge", "4a", 0.1385, 0.179, 0.7119], ["Ge", "4a", 0.3487, 0.3291, 0.7844], ["S", "4a", 0.0495, 0.3299, 0.8215], ["S", "4a", 0.1074, 0.1254, 0.1683], ["S", "4a", 0.1638, 0.3384, 0.5404], ["S", "4a", 0.2439, 0.1703, 0.8556], ["S", "4a", 0.3147, 0.3594, 0.2522], ["S", "4a", 0.3902, 0.1855, 0.6122], ["S", "4a", 0.4342, 0.2882, 0.9418]], "relaxed_in": "r²SCAN", "starting_structure": "a calculated one from the Materials Project"}, "ground_state": {"method": "r²SCAN", "program": "dft", "energy_above_hull_meV_per_atom": 3, "magnetic_order": "none"}, "notes_on_the_results": {"notes": ["The same calculation in plain r²SCAN gives a mean of 367.51 eV. Part of that difference is the core's own, and alike in all of the element's crystals."]}, "run_times": {"this_property": ["HSE06 single point (28 atoms, 16 k-points): 71 s on 16 vCPUs (AMD EPYC).", "r²SCAN DFPT permittivity and Born charges with their ground state (28 atoms, 60 k-points, further k-points of its own for the field's response): 5.5 min on 16 vCPUs (AMD EPYC).", "pydefect, image-charge correction: 2 s on 4 vCPUs (AMD EPYC).", "HSE06 ΔSCF core-level binding energy from a ground state and a spin-polarised core-hole run, 4 runs (56 atoms, 8 k-points): 42 to 72 min each on 32 vCPUs (Intel Xeon), summing to 3.8 h.", "r²SCAN single point (28 atoms, 16 k-points): 34 s on 4 vCPUs (AMD EPYC).", "r²SCAN ΔSCF core-level binding energy from a ground state and a spin-polarised core-hole run, 4 runs (56 atoms, 8 k-points): 2.3 to 2.5 min each on 16 vCPUs (AMD EPYC), summing to 9.7 min.", "Together these used 126 vCPU-hours."]}}